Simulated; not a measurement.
{"formula": "AgRhO3", "space_group": "Pmma", "property": "electric field gradients and quadrupole couplings", "method": {"name": "r²SCAN", "program": "dft", "known_error": "In our tests on 74 crystals, none a known magnet or with a U, 83 quadrupole couplings lay typically 10% from the measured ones, but small ones can be far off, and in four salts with nearly degenerate d orbitals Fe's Mössbauer splittings were mostly 1.6 to 3 times too large."}, "notes": ["The gradients are for atoms at rest. Vzz is the tensor's principal value of largest size. A coupling is the size of eQVzz/h, for the isotope's tabulated quadrupole moment Q (Stone, IAEA, INDC(NDS)-0833, 2021). A site's number counts its element's sites in the structure's order.", "The gradients are those of the magnetic state, whose order, uneven filling of the orbitals or slight distortion can give a site a gradient or an asymmetry that the structure's symmetry forbids. Where it makes a site's atoms differ, the largest is given. An NQR line leaves out the hyperfine field of that order, which would split it.", "The remaining notes are on the crystal's structure and ground state.", "Without a U, r²SCAN can turn an insulating oxide or halide with moments into a metal.", "r²SCAN can give a metal moments that are too large, or that the real one lacks, and can choose the wrong order."], "caution": "Some of these results are doubtful; see the notes after them.", "values": {"sites": {"Ag": {"Vzz_1e21_V_per_m2": -3.29, "asymmetry": 0.79}, "Rh": {"Vzz_1e21_V_per_m2": -8.05, "asymmetry": 0.57}, "O1": {"Vzz_1e21_V_per_m2": 5.74, "asymmetry": 0.5, "Vzz_axis": "along a", "isotope": "17O", "quadrupole_coupling_size_MHz": 3.55, "highest_NQR_line_MHz": 1.02}, "O2": {"Vzz_1e21_V_per_m2": -4.42, "asymmetry": 0.47, "Vzz_axis": "at 66° to its shortest bond (to Rh)", "isotope": "17O", "quadrupole_coupling_size_MHz": 2.74, "highest_NQR_line_MHz": 0.789}}}, "structure": {"cell": {"a": 7.216, "b": 3.046, "c": 5.292}, "sites": [["Ag", "2e", 0.25, 0, 0.4859], ["Rh", "2b", 0, 0.5, 0], ["O", "2f", 0.25, 0.5, 0.1251], ["O", "4i", 0.0302, 0, 0.7577]], "relaxed_in": "r²SCAN", "starting_structure": "a calculated one from the Alexandria database"}, "ground_state": {"method": "r²SCAN", "program": "dft", "energy_above_hull_meV_per_atom": 64, "magnetic_order": "antiferromagnetic", "kind_of_order_is_decided_in_this_method": false}, "notes_on_the_results": {"notes": ["By Löwdin's projections, O1's p orbital along the axis of Vzz holds 1.52 electrons, and the two across it 1.67 each on average; O2's p orbital along the axis of Vzz holds 1.69 electrons, and the two across it 1.59 each on average. These counts move charge from anions to cations, so they compare only between sites with like neighbours, and to about 0.03 electron. In our tests an imbalance of under 0.2 electron followed the gradient poorly.", "At Ag and Rh, a coarser mesh of k-points may change the gradient by up to a quarter, or by 0.04 × 10²¹ V/m² where it is small.", "The remaining notes are on the crystal's structure and ground state.", "The magnetic order is undecided, since the lowest states are too close to rank with confidence."]}, "run_times": {"this_property": ["r²SCAN single point with electric field gradients, 2 runs (20 atoms, spin-polarised): 44 s (360 k-points) and 61 s (840 k-points) on 16 vCPUs (AMD EPYC).", "r²SCAN single point (20 atoms, 360 k-points, spin-polarised): 39 s on 16 vCPUs (AMD EPYC).", "Together these used 38 vCPU-minutes."]}}